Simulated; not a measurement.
{"formula": "YPbSn", "space_group": "Cmcm", "property": "Mössbauer parameters", "of": {"nucleus": "119Sn"}, "method": {"name": "r²SCAN", "program": "dft", "known_error": "In our tests its isomer shifts missed 27 measured ones by 0.12 mm/s on average, and its splittings were typically a quarter off, and too large for tin(II)."}, "notes": ["The parameters are for atoms at rest. Velocities are for the γ ray of 23.87 keV. The splitting has the sign of eQVzz, for the excited level's tabulated quadrupole moment Q of −132 mb (Stone, IAEA, INDC(NDS)-0833, 2021).", "The isomer shift is against CaSnO₃ or SnO₂, from the density at the nucleus by a straight line that is fitted to the measured shifts of 27 sites. How well it ranks similar crystals hasn't been tested.", "Spin–orbit coupling is left out, which can move the gradients at and beside Pb and Sn. In our tests it moved some heavy elements' by next to nothing, and Bi's in Bi₂Se₃ by over half.", "Where the asymmetry is near 1, the signs and Vzz's axis say little."], "caution": "The crystal's structure or ground state is in some doubt; see the notes after the results.", "values": {"sites": {"Sn": {"isomer_shift_mm_per_s": 2.15, "quadrupole_splitting_mm_per_s": -1.65, "Vzz_1e21_V_per_m2": 17.8, "asymmetry": 0.87, "Vzz_axis": "along b"}}}, "structure": {"cell": {"a": 4.505, "b": 16.71, "c": 4.393}, "sites": [["Y", "4c", 0, 0.0957, 0.25], ["Pb", "4c", 0, 0.747, 0.25], ["Sn", "4c", 0, 0.4385, 0.25]], "relaxed_in": "r²SCAN", "starting_structure": "a calculated one from the Alexandria database"}, "ground_state": {"method": "r²SCAN", "program": "dft", "energy_above_hull_meV_per_atom": 0, "magnetic_order": "none"}, "notes_on_the_results": {"notes": ["By Löwdin's projections, Sn's valence shell holds 1.44 s and 2.83 p electrons, of which the p orbital along the axis of Vzz holds 0.79 electrons, and the two across it 1.02 each on average. These counts move charge from anions to cations, so they compare only between sites with like neighbours, and to about 0.03 electron. In our tests such counts followed large changes of a gradient, but not always those of about 10%. In a few test crystals an s electron was worth about +3.6 mm/s of shift, and a p electron −0.4.", "The remaining notes are on the crystal's structure and ground state.", "Learned potentials relaxed some other structures of this formula and put them higher, and DFT didn't calculate them, so one may still be lower."]}, "run_times": {"this_property": ["r²SCAN single point with electric field gradients, 2 runs (6 atoms): 5 s (1,188 k-points) and 18 s (2,376 k-points) on 16 vCPUs.", "r²SCAN single point (6 atoms, 512 k-points): 32 s on 4 vCPUs (Intel Xeon).", "Together these used 8.3 vCPU-minutes."]}}